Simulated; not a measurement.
{"pair": "Sn–La", "atomic_numbers": [50, 57], "series": ["Short-range repulsion between Sn and another atom", "Short-range repulsion between La and another atom"], "about": "The energy of two neutral atoms as they're pushed together, over that of the separate atoms in the same method. It sets how an ion scatters and slows in plasma etching, sputtering and implantation. Each value is that of the lowest electronic state found with the nuclei at rest. A real collision can be too fast to stay in that state, and can eject electrons, and in a solid the neighbours change the last few eV.", "method": "All-electron calculations in PySCF, spin-unrestricted, with scalar relativity (spin-free X2C), Gaussian nuclei, density fitting and no spin–orbit coupling. The basis is Dyall's uncontracted all-electron triple-zeta one, to which we added even-tempered diffuse functions, and d and f functions in its gaps. It has no counterpoise correction. Of the functionals, r²SCAN is the main one, and only ωB97M-V has a term for dispersion.", "search": "At each distance r²SCAN searched the spins and the numbers of filled σ, π, δ and φ orbitals, in the like double-zeta basis, with real orbitals and the symmetry C2v. It moved one electron at a time, tried the neighbouring distances' configurations and orbitals, and tried opposite spins on the two atoms. The other methods ranked up to twelve of its configurations within 2 eV of its lowest, in that basis. Its own lowest few and each of theirs were then run in the triple-zeta basis, where each method gives its lowest. They all start from r²SCAN's orbitals, so they can miss a state that it puts higher or lacks, as where Hartree–Fock would part the two spins further, or slide into another of the same symmetry. No solution's stability was tested, so one may be a saddle point, and too high. For each free atom, up to eight within 2 eV were run in every method. A d-block atom was also run from every high-spin filling of its s and d orbitals, and of their hybrids. Under about 100 eV, Hartree–Fock then made a like search of its own for the pair, and gives the lower of its two results. MP2 and CCSD(T) weren't run on that search's states.", "correlated_methods": "CCSD(T) is unrestricted MP2 in the triple-zeta basis, plus the difference between CCSD(T) and MP2 in the double-zeta one, without its highest empty orbitals. For the pair it's the lowest over the configurations that are lowest in r²SCAN, ωB97M-V or MP2. A run with an amplitude over 0.6 has broken down, and isn't counted, for the pair or for an atom. CCSD(T) also needs the same Hartree–Fock determinant in both bases. So under 100 eV it isn't given where a jump in the difference between their MP2 correlation energies suggests otherwise, as at about 0.2% of points. MP2 and CCSD(T) correlate the outer 25 of the 107 electrons, and are given only at distances where a gap still lies between those and the rest. In MP2 tests of four heavy pairs that freeze shallow shells, that raised the repulsion by up to 4% at 20 to 110 eV, and by up to 16% at a few eV.", "formulas": "ZBL, Kr–C and Molière aren't calculations of this pair. They're the general screened Coulomb formulas that simulators of sputtering and implantation use, with the last two on Firsov's screening length, as in SDTrimSP's manual (Mutzke et al., report IPP 2019-02).", "numerical_checks": "A sample of 89 pairs was searched again, about twice as widely. Atoms with open d shells are the hardest to search, and there is one such atom in 39 of those pairs, and two in 14. Of the sample's 1845 distances, the second search was over 0.05 eV lower at 5 (at worst by 0.08 eV, for Mg–La at 2.2 Å, or 4% of its energy of 2.11 eV), and the first at 4 (at worst by 0.12 eV, for Br–Zr at 2 Å, or 7.1% of its energy of -1.67 eV). At 24 test geometries of 12 pairs, a much finer grid, exact integrals on the same density, and dropping fewer nearly dependent functions each moved r²SCAN's repulsion by at most 0.004 eV, and at most 0.7%.", "lab_check": "This sort of pair hasn't been checked against measurements, which we have only for pairs of noble gases. Pairs of noble gases missed our check against 26 curves of 14 pairs, which were fitted to the scattering of fast beams between 1954 and 1974, and mostly come from one review (Leonas, Sov. Phys. Usp. 15, 266 (1973)). At the middles of those curves, from 0.4 to 78 eV, r²SCAN's closest approach is off by a mean 5.4% (the mark was 5%, the signed mean is +3.7% and the worst 13%), CCSD(T)'s by 5.4% and the ZBL formula's by 9.7%. In its changes between pairs, of a mean 0.61 Å, r²SCAN is off by 21% (the mark was a third), with the right sign in 219 of the 222 over 0.1 Å.", "doubts": ["CCSD(T) puts the free La atom's configuration that is lowest in r²SCAN 0.4 eV over another. So the two methods' curves end in unlike atoms, and r²SCAN's last few eV are less sure, as are the formulas' errors against them.", "Some of these results are doubtful; see the notes after them."], "free_atoms_in_r²SCAN": {"Sn": {"spin": 2, "highest_filled_level_eV": -4.41}, "La": {"spin": 3, "highest_filled_level_eV": -2.94, "spin_in_other_methods": {"LDA": 1, "PBE0": 1, "ωB97M-V": 1, "MP2": 1, "CCSD(T)": 1}}}, "energies_eV": [{"distance_Å": 0.35, "r²SCAN": 10076.6, "LDA": 10049.9, "PBE0": 10071.7, "ωB97M-V": 10077.3, "Hartree–Fock": 10095.6, "ZBL": 10645.4, "Kr–C": 9706.4, "Molière": 11048.2}, {"distance_Å": 0.4, "r²SCAN": 7028.7, "LDA": 7004.1, "PBE0": 7025.3, "ωB97M-V": 7030.3, "Hartree–Fock": 7053.2, "ZBL": 7325.7, "Kr–C": 6624.4, "Molière": 7887.2}, {"distance_Å": 0.45, "r²SCAN": 5029.1, "LDA": 5007.4, "PBE0": 5026.7, "ωB97M-V": 5031.2, "Hartree–Fock": 5054.0, "MP2": 5043.6, "CCSD(T)": 5046.7, "ZBL": 5184.1, "Kr–C": 4643.4, "Molière": 5749.8}, {"distance_Å": 0.5, "r²SCAN": 3689.2, "LDA": 3670.5, "PBE0": 3687.8, "ωB97M-V": 3691.7, "Hartree–Fock": 3714.9, "MP2": 3703.0, "CCSD(T)": 3706.7, "ZBL": 3752.6, "Kr–C": 3327.6, "Molière": 4256.7}, {"distance_Å": 0.6, "r²SCAN": 2028.2, "LDA": 2013.2, "PBE0": 2028.6, "ωB97M-V": 2032.1, "Hartree–Fock": 2054.1, "MP2": 2038.3, "CCSD(T)": 2043.6, "ZBL": 2072.5, "Kr–C": 1801.2, "Molière": 2410.6}, {"distance_Å": 0.7, "r²SCAN": 1204.8, "LDA": 1192.6, "PBE0": 1205.2, "ωB97M-V": 1208.1, "Hartree–Fock": 1229.2, "MP2": 1212.2, "CCSD(T)": 1217.3, "ZBL": 1206.6, "Kr–C": 1028.2, "Molière": 1407.4}, {"distance_Å": 0.8, "r²SCAN": 758.0, "LDA": 748.0, "PBE0": 758.3, "ωB97M-V": 760.8, "Hartree–Fock": 776.9, "MP2": 765.0, "CCSD(T)": 768.3, "ZBL": 730.6, "Kr–C": 609.8, "Molière": 839.5}, {"distance_Å": 0.9, "r²SCAN": 479.7, "LDA": 472.3, "PBE0": 480.0, "ωB97M-V": 481.9, "Hartree–Fock": 493.9, "MP2": 485.7, "CCSD(T)": 487.6, "ZBL": 456.4, "Kr–C": 371.8, "Molière": 508.8}, {"distance_Å": 1.0, "r²SCAN": 307.8, "LDA": 301.9, "PBE0": 307.7, "ωB97M-V": 309.0, "Hartree–Fock": 318.8, "MP2": 311.3, "CCSD(T)": 312.7, "ZBL": 292.7, "Kr–C": 231.3, "Molière": 312.2}, {"distance_Å": 1.1, "r²SCAN": 202.4, "LDA": 197.8, "PBE0": 202.7, "ωB97M-V": 203.5, "Hartree–Fock": 212.0, "MP2": 205.2, "CCSD(T)": 206.6, "ZBL": 192.0, "Kr–C": 146.2, "Molière": 193.5}, {"distance_Å": 1.2, "r²SCAN": 137.0, "LDA": 133.3, "PBE0": 137.3, "ωB97M-V": 137.9, "Hartree–Fock": 144.8, "MP2": 139.2, "CCSD(T)": 140.4, "ZBL": 128.6, "Kr–C": 93.41, "Molière": 121.0}, {"distance_Å": 1.3, "r²SCAN": 94.73, "LDA": 91.57, "PBE0": 94.9, "ωB97M-V": 95.37, "Hartree–Fock": 101.2, "MP2": 96.23, "CCSD(T)": 97.32, "ZBL": 87.76, "Kr–C": 60.25, "Molière": 76.15}, {"distance_Å": 1.4, "r²SCAN": 66.0, "LDA": 63.21, "PBE0": 66.08, "ωB97M-V": 66.44, "Hartree–Fock": 71.51, "MP2": 66.95, "CCSD(T)": 67.99, "ZBL": 60.9, "Kr–C": 39.14, "Molière": 48.22}, {"distance_Å": 1.5, "r²SCAN": 45.78, "LDA": 43.28, "PBE0": 45.81, "ωB97M-V": 46.11, "Hartree–Fock": 50.63, "MP2": 46.38, "CCSD(T)": 47.36, "ZBL": 42.92, "Kr–C": 25.58, "Molière": 30.69}, {"distance_Å": 1.6, "r²SCAN": 31.39, "LDA": 29.17, "PBE0": 31.42, "ωB97M-V": 31.68, "Hartree–Fock": 35.78, "MP2": 31.83, "CCSD(T)": 32.74, "ZBL": 30.67, "Kr–C": 16.8, "Molière": 19.62}, {"distance_Å": 1.8, "r²SCAN": 13.84, "LDA": 11.91, "PBE0": 13.85, "ωB97M-V": 14.05, "Hartree–Fock": 17.41, "MP2": 14.04, "CCSD(T)": 14.72, "ZBL": 16.23, "Kr–C": 7.34, "Molière": 8.108}, {"distance_Å": 2.0, "r²SCAN": 5.14, "LDA": 3.522, "PBE0": 5.137, "ωB97M-V": 5.297, "Hartree–Fock": 8.174, "MP2": 5.244, "CCSD(T)": 5.79, "ZBL": 8.932, "Kr–C": 3.248, "Molière": 3.393}, {"distance_Å": 2.2, "r²SCAN": 0.671, "LDA": -0.479, "PBE0": 0.771, "ωB97M-V": 0.98, "Hartree–Fock": 3.588, "MP2": 0.919, "CCSD(T)": 1.379, "ZBL": 5.062, "Kr–C": 1.452, "Molière": 1.434}, {"distance_Å": 2.4, "r²SCAN": -1.367, "LDA": -2.353, "PBE0": -1.268, "ωB97M-V": -0.996, "Hartree–Fock": 1.289, "MP2": -1.121, "CCSD(T)": -0.806, "ZBL": 2.934, "Kr–C": 0.655, "Molière": 0.611}, {"distance_Å": 2.6, "r²SCAN": -2.1, "LDA": -2.987, "PBE0": -2.007, "ωB97M-V": -1.672, "Hartree–Fock": -0.086, "MP2": -2.116, "CCSD(T)": -1.732, "ZBL": 1.728, "Kr–C": 0.297, "Molière": 0.262}], "closest_approach": {"about": "The turning point of a head-on collision with that energy in the centre-of-mass frame, by interpolating each method's energies.", "values": [{"energy_eV": 1, "distance_Å": {"r²SCAN": 2.178, "LDA": 2.108, "PBE0": 2.185, "ωB97M-V": 2.199, "Hartree–Fock": 2.428, "MP2": 2.194, "CCSD(T)": 2.226, "ZBL": 2.812, "Kr–C": 2.293, "Molière": 2.284}, "formulas'_errors_in_%_of_r²SCAN's_distance": {"ZBL": 29.1, "Kr–C": 5.3, "Molière": 4.9}, "of_the_methods_but_Hartree–Fock": {"spread_in_%_of_r²SCAN's_distance": 5.4, "against_ZBL": "all stop the atoms closer together"}}, {"energy_eV": 3, "distance_Å": {"r²SCAN": 2.078, "LDA": 2.019, "PBE0": 2.08, "ωB97M-V": 2.088, "Hartree–Fock": 2.242, "MP2": 2.086, "CCSD(T)": 2.109, "ZBL": 2.392, "Kr–C": 2.02, "Molière": 2.028}, "formulas'_errors_in_%_of_r²SCAN's_distance": {"ZBL": 15.1, "Kr–C": -2.8, "Molière": -2.4}, "of_the_methods_but_Hartree–Fock": {"spread_in_%_of_r²SCAN's_distance": 4.3, "against_ZBL": "all stop the atoms closer together"}}, {"energy_eV": 10, "distance_Å": {"r²SCAN": 1.872, "LDA": 1.835, "PBE0": 1.872, "ωB97M-V": 1.876, "Hartree–Fock": 1.948, "MP2": 1.875, "CCSD(T)": 1.888, "ZBL": 1.961, "Kr–C": 1.725, "Molière": 1.752}, "formulas'_errors_in_%_of_r²SCAN's_distance": {"ZBL": 4.8, "Kr–C": -7.9, "Molière": -6.4}, "of_the_methods_but_Hartree–Fock": {"spread_in_%_of_r²SCAN's_distance": 2.9, "against_ZBL": "all stop the atoms closer together"}}, {"energy_eV": 30, "distance_Å": {"r²SCAN": 1.612, "LDA": 1.593, "PBE0": 1.612, "ωB97M-V": 1.614, "Hartree–Fock": 1.649, "MP2": 1.615, "CCSD(T)": 1.623, "ZBL": 1.607, "Kr–C": 1.462, "Molière": 1.505}, "formulas'_errors_in_%_of_r²SCAN's_distance": {"ZBL": -0.3, "Kr–C": -9.3, "Molière": -6.6}, "of_the_methods_but_Hartree–Fock": {"spread_in_%_of_r²SCAN's_distance": 1.8, "against_ZBL": "they disagree on the sign"}}, {"energy_eV": 100, "distance_Å": {"r²SCAN": 1.285, "LDA": 1.276, "PBE0": 1.286, "ωB97M-V": 1.287, "Hartree–Fock": 1.303, "MP2": 1.289, "CCSD(T)": 1.292, "ZBL": 1.265, "Kr–C": 1.185, "Molière": 1.241}, "formulas'_errors_in_%_of_r²SCAN's_distance": {"ZBL": -1.5, "Kr–C": -7.8, "Molière": -3.4}, "of_the_methods_but_Hartree–Fock": {"spread_in_%_of_r²SCAN's_distance": 1.3, "against_ZBL": "all stop the atoms farther apart"}}, {"energy_eV": 300, "distance_Å": {"r²SCAN": 1.006, "LDA": 1.001, "PBE0": 1.006, "ωB97M-V": 1.007, "Hartree–Fock": 1.014, "MP2": 1.009, "CCSD(T)": 1.01, "ZBL": 0.994, "Kr–C": 0.945, "Molière": 1.008}, "formulas'_errors_in_%_of_r²SCAN's_distance": {"ZBL": -1.2, "Kr–C": -6.1, "Molière": 0.2}, "of_the_methods_but_Hartree–Fock": {"spread_in_%_of_r²SCAN's_distance": 0.8, "against_ZBL": "all stop the atoms farther apart"}}, {"energy_eV": 1000, "distance_Å": {"r²SCAN": 0.739, "LDA": 0.737, "PBE0": 0.739, "ωB97M-V": 0.74, "Hartree–Fock": 0.744, "MP2": 0.741, "CCSD(T)": 0.742, "ZBL": 0.737, "Kr–C": 0.705, "Molière": 0.766}, "formulas'_errors_in_%_of_r²SCAN's_distance": {"ZBL": -0.4, "Kr–C": -4.6, "Molière": 3.6}, "of_the_methods_but_Hartree–Fock": {"spread_in_%_of_r²SCAN's_distance": 0.7, "against_ZBL": "all stop the atoms farther apart"}}, {"energy_eV": 3000, "distance_Å": {"r²SCAN": 0.533, "LDA": 0.533, "PBE0": 0.533, "ωB97M-V": 0.534, "Hartree–Fock": 0.535, "MP2": 0.534, "CCSD(T)": 0.534, "ZBL": 0.536, "Kr–C": 0.516, "Molière": 0.561}, "formulas'_errors_in_%_of_r²SCAN's_distance": {"ZBL": 0.6, "Kr–C": -3.2, "Molière": 5.1}, "of_the_methods_but_Hartree–Fock": {"spread_in_%_of_r²SCAN's_distance": 0.3, "against_ZBL": "all stop the atoms closer together"}}]}, "momentum_transfer_cross_section": {"about": "The classical scattering integral of 1 − cos θ over the impact area, at that energy in the centre-of-mass frame, by our own quadrature. A calculated curve counts only where it's positive, so the pair's attraction is left out. The nuclear stopping is the energy that the moving atom loses to one at rest, integrated over the impact area, and so is that area times half its loss in a head-on collision. It's for the elements' mean masses, and leaves out electronic stopping.", "values": [{"energy_eV": 100, "area_Å²": {"r²SCAN": 6.06, "LDA": 5.97, "PBE0": 6.06, "ωB97M-V": 6.07, "Hartree–Fock": 6.23, "MP2": 6.09, "CCSD(T)": 6.13, "ZBL": 5.79, "Kr–C": 5.0, "Molière": 5.42}, "formulas'_errors_in_%_of_r²SCAN's_area": {"ZBL": -4.4, "Kr–C": -17.4, "Molière": -10.5}, "nuclear_stopping": {"Sn on La": {"energy_in_the_laboratory_eV": 185, "eV_Å²": {"r²SCAN": 558.0, "ZBL": 534.0}}, "La on Sn": {"energy_in_the_laboratory_eV": 217, "eV_Å²": {"r²SCAN": 653.0, "ZBL": 625.0}}}}, {"energy_eV": 300, "area_Å²": {"r²SCAN": 3.77, "LDA": 3.73, "PBE0": 3.77, "ωB97M-V": 3.78, "Hartree–Fock": 3.84, "MP2": 3.79, "CCSD(T)": 3.8, "ZBL": 3.64, "Kr–C": 3.27, "Molière": 3.67}, "formulas'_errors_in_%_of_r²SCAN's_area": {"ZBL": -3.3, "Kr–C": -13.3, "Molière": -2.6}, "nuclear_stopping": {"Sn on La": {"energy_in_the_laboratory_eV": 556, "eV_Å²": {"r²SCAN": 1040.0, "ZBL": 1010.0}}, "La on Sn": {"energy_in_the_laboratory_eV": 651, "eV_Å²": {"r²SCAN": 1220.0, "ZBL": 1180.0}}}}, {"energy_eV": 1000, "area_Å²": {"r²SCAN": 2.11, "LDA": 2.09, "PBE0": 2.11, "ωB97M-V": 2.11, "Hartree–Fock": 2.14, "MP2": 2.12, "CCSD(T)": 2.12, "ZBL": 2.06, "Kr–C": 1.89, "Molière": 2.2}, "formulas'_errors_in_%_of_r²SCAN's_area": {"ZBL": -2.2, "Kr–C": -10.6, "Molière": 4.4}, "nuclear_stopping": {"Sn on La": {"energy_in_the_laboratory_eV": 1855, "eV_Å²": {"r²SCAN": 1940.0, "ZBL": 1900.0}}, "La on Sn": {"energy_in_the_laboratory_eV": 2170, "eV_Å²": {"r²SCAN": 2270.0, "ZBL": 2220.0}}}}, {"energy_eV": 3000, "area_Å²": {"r²SCAN": 1.13, "LDA": 1.12, "PBE0": 1.13, "ωB97M-V": 1.13, "Hartree–Fock": 1.14, "MP2": 1.13, "CCSD(T)": 1.13, "ZBL": 1.14, "Kr–C": 1.05, "Molière": 1.24}, "formulas'_errors_in_%_of_r²SCAN's_area": {"ZBL": 0.7, "Kr–C": -7.1, "Molière": 10.3}, "nuclear_stopping": {"Sn on La": {"energy_in_the_laboratory_eV": 5564, "eV_Å²": {"r²SCAN": 3120.0, "ZBL": 3140.0}}, "La on Sn": {"energy_in_the_laboratory_eV": 6510, "eV_Å²": {"r²SCAN": 3650.0, "ZBL": 3670.0}}}}]}, "electronic_states": {"about": "In r²SCAN. The screening is the energy as a share of the bare nuclei's repulsion. The spin is the excess of electrons with one spin over those with the other, or 2S. Where S² is well over S(S + 1), the determinant mixes several spin states, and its spin needn't be the true ground state's. Other methods' spins are given where their lowest configuration's differs. A dipole is positive if the second atom's end is. The next configuration's energy is over the lowest's, and is given only where one that was run lies within 1 eV. It has to differ in its numbers of σ, π, δ or φ electrons, or of doubly filled orbitals.", "values": [{"distance_Å": 0.35, "screening": 0.0859, "electrons": "39 σ, 44 π, 20 δ, 4 φ", "spin": 1, "S²": 0.75, "highest_filled_level_eV": -3.39, "dipole_D": 1.83, "next_configuration_eV": 0.77, "starts_tried": 13}, {"distance_Å": 0.4, "screening": 0.0685, "electrons": "38 σ, 45 π, 20 δ, 4 φ", "spin": 1, "S²": 0.75, "highest_filled_level_eV": -2.73, "dipole_D": 1.36, "starts_tried": 6}, {"distance_Å": 0.45, "screening": 0.0551, "electrons": "38 σ, 45 π, 20 δ, 4 φ", "spin": 1, "S²": 0.75, "highest_filled_level_eV": -3.07, "dipole_D": 1.1, "starts_tried": 8}, {"distance_Å": 0.5, "screening": 0.0449, "electrons": "38 σ, 45 π, 20 δ, 4 φ", "spin": 1, "S²": 0.75, "highest_filled_level_eV": -5.18, "dipole_D": -0.13, "starts_tried": 13}, {"distance_Å": 0.6, "screening": 0.0297, "electrons": "40 σ, 45 π, 20 δ, 2 φ", "spin": 1, "S²": 1.6, "highest_filled_level_eV": -4.95, "dipole_D": 2.03, "spin_in_other_methods": {"PBE0": 5, "ωB97M-V": 5, "Hartree–Fock": 5, "MP2": 3, "CCSD(T)": 5}, "next_configuration_eV": 0.17, "starts_tried": 26}, {"distance_Å": 0.7, "screening": 0.0206, "electrons": "40 σ, 47 π, 20 δ", "spin": 1, "S²": 1.22, "highest_filled_level_eV": -4.42, "dipole_D": 0.32, "next_configuration_eV": 0.12, "starts_tried": 20}, {"distance_Å": 0.8, "screening": 0.0148, "electrons": "42 σ, 46 π, 19 δ", "spin": 3, "S²": 3.76, "highest_filled_level_eV": -3.44, "dipole_D": -1.37, "spin_in_other_methods": {"Hartree–Fock": 5}, "next_configuration_eV": 0.4, "starts_tried": 27}, {"distance_Å": 0.9, "screening": 0.0105, "electrons": "43 σ, 46 π, 18 δ", "spin": 5, "S²": 8.76, "highest_filled_level_eV": -3.03, "dipole_D": 0.47, "next_configuration_eV": 0.09, "starts_tried": 24}, {"distance_Å": 1.0, "screening": 0.0075, "electrons": "43 σ, 48 π, 16 δ", "spin": 1, "S²": 0.75, "highest_filled_level_eV": -3.15, "dipole_D": 1.94, "next_configuration_eV": 0.12, "starts_tried": 21}, {"distance_Å": 1.1, "screening": 0.00543, "electrons": "42 σ, 48 π, 17 δ", "spin": 1, "S²": 0.76, "highest_filled_level_eV": -2.42, "dipole_D": 3.7, "next_configuration_eV": 0.67, "starts_tried": 20}, {"distance_Å": 1.2, "screening": 0.00401, "electrons": "42 σ, 48 π, 17 δ", "spin": 1, "S²": 0.76, "highest_filled_level_eV": -3.07, "dipole_D": 5.0, "starts_tried": 40}, {"distance_Å": 1.3, "screening": 0.003, "electrons": "42 σ, 48 π, 17 δ", "spin": 1, "S²": 0.76, "highest_filled_level_eV": -3.3, "dipole_D": 5.95, "starts_tried": 41}, {"distance_Å": 1.4, "screening": 0.00225, "electrons": "42 σ, 48 π, 17 δ", "spin": 1, "S²": 0.76, "highest_filled_level_eV": -3.16, "dipole_D": 6.43, "starts_tried": 39}, {"distance_Å": 1.5, "screening": 0.00167, "electrons": "42 σ, 48 π, 17 δ", "spin": 1, "S²": 0.76, "highest_filled_level_eV": -2.9, "dipole_D": 6.44, "next_configuration_eV": 0.71, "starts_tried": 41}, {"distance_Å": 1.6, "screening": 0.00122, "electrons": "42 σ, 48 π, 17 δ", "spin": 1, "S²": 0.76, "highest_filled_level_eV": -2.85, "dipole_D": 5.76, "next_configuration_eV": 0.36, "starts_tried": 44}, {"distance_Å": 1.8, "screening": 0.000607, "electrons": "43 σ, 48 π, 16 δ", "spin": 1, "S²": 0.76, "highest_filled_level_eV": -3.06, "dipole_D": 3.59, "next_configuration_eV": 0.22, "starts_tried": 41}, {"distance_Å": 2.0, "screening": 0.00025, "electrons": "43 σ, 48 π, 16 δ", "spin": 1, "S²": 0.76, "highest_filled_level_eV": -3.08, "dipole_D": 1.52, "next_configuration_eV": 0.45, "starts_tried": 40}, {"distance_Å": 2.2, "screening": 3.59e-05, "electrons": "43 σ, 48 π, 16 δ", "spin": 1, "S²": 0.76, "highest_filled_level_eV": -3.27, "dipole_D": 4.06, "next_configuration_eV": 0.9, "starts_tried": 40}, {"distance_Å": 2.4, "screening": -7.99e-05, "electrons": "43 σ, 48 π, 16 δ", "spin": 1, "S²": 0.77, "highest_filled_level_eV": -3.57, "dipole_D": 5.29, "spin_in_other_methods": {"Hartree–Fock": 3}, "next_configuration_eV": 0.53, "starts_tried": 38}, {"distance_Å": 2.6, "screening": -0.000133, "electrons": "43 σ, 48 π, 16 δ", "spin": 1, "S²": 0.79, "highest_filled_level_eV": -3.39, "dipole_D": 6.04, "spin_in_other_methods": {"Hartree–Fock": 5}, "next_configuration_eV": 0.2, "starts_tried": 44}]}, "convergence_with_the_basis": [{"distance_Å": 0.5, "r²SCAN_eV": {"double_zeta": 3750.1, "triple_zeta": 3689.2, "quadruple_zeta": 3658.1}, "triple_over_quadruple_in_%": 0.8}, {"distance_Å": 1.0, "r²SCAN_eV": {"double_zeta": 315.7, "triple_zeta": 307.8, "quadruple_zeta": 306.3}, "triple_over_quadruple_in_%": 0.5}, {"distance_Å": 1.6, "r²SCAN_eV": {"double_zeta": 31.75, "triple_zeta": 31.39, "quadruple_zeta": 31.03}, "triple_over_quadruple_in_%": 1.2}, {"distance_Å": 2.0, "r²SCAN_eV": {"double_zeta": 5.226, "triple_zeta": 5.14, "quadruple_zeta": 5.056}, "triple_over_quadruple_in_%": 1.7}], "against_VASP": {"about": "How close VASP's PAW files can come. These are other runs than those above: r²SCAN without spin and with Fermi smearing of 0.3 eV, for the pair and its atoms, so that both codes treat spin and occupations alike. The values are free energies. VASP had its PBE-made files, a cubic box of 11 Å and the stated cutoff. Its error is against PySCF with all electrons, and includes those of its frozen cores, its overlapping spheres, its cutoff and its box, and that of PySCF's basis. The box's reached 3.5% in tests with Cs, at 3 eV. VASP's error is given as a percentage only where the all-electron repulsion is over 3 eV. A null is a run that didn't converge or finish, as VASP's may not where its spheres overlap far.", "values": [{"distance_Å": 1.1, "all_electrons_eV": 202.4, "VASP_eV": {"Sn and La_s at 400 eV": 76.16, "Sn_d and La at 400 eV": 160.5, "Sn_sv_GW and La_GW at 900 eV": 201.5}, "error_in_%": {"Sn and La_s at 400 eV": -62.4, "Sn_d and La at 400 eV": -20.7, "Sn_sv_GW and La_GW at 900 eV": -0.4}}, {"distance_Å": 1.2, "all_electrons_eV": 137.1, "VASP_eV": {"Sn and La_s at 400 eV": 57.08, "Sn_d and La at 400 eV": 120.7, "Sn_sv_GW and La_GW at 900 eV": 139.7}, "error_in_%": {"Sn and La_s at 400 eV": -58.4, "Sn_d and La at 400 eV": -12.0, "Sn_sv_GW and La_GW at 900 eV": 1.9}}, {"distance_Å": 1.3, "all_electrons_eV": 94.82, "VASP_eV": {"Sn and La_s at 400 eV": 43.27, "Sn_d and La at 400 eV": 90.75, "Sn_sv_GW and La_GW at 900 eV": 96.38}, "error_in_%": {"Sn and La_s at 400 eV": -54.4, "Sn_d and La at 400 eV": -4.3, "Sn_sv_GW and La_GW at 900 eV": 1.6}}, {"distance_Å": 1.4, "all_electrons_eV": 66.08, "VASP_eV": {"Sn and La_s at 400 eV": 33.05, "Sn_d and La at 400 eV": 66.07, "Sn_sv_GW and La_GW at 900 eV": 66.38}, "error_in_%": {"Sn and La_s at 400 eV": -50.0, "Sn_d and La at 400 eV": 0.0, "Sn_sv_GW and La_GW at 900 eV": 0.4}}, {"distance_Å": 1.5, "all_electrons_eV": 45.82, "VASP_eV": {"Sn and La_s at 400 eV": 25.26, "Sn_d and La at 400 eV": 46.21, "Sn_sv_GW and La_GW at 900 eV": 45.61}, "error_in_%": {"Sn and La_s at 400 eV": -44.9, "Sn_d and La at 400 eV": 0.9, "Sn_sv_GW and La_GW at 900 eV": -0.4}}, {"distance_Å": 1.6, "all_electrons_eV": 31.37, "VASP_eV": {"Sn and La_s at 400 eV": 19.15, "Sn_d and La at 400 eV": 31.37, "Sn_sv_GW and La_GW at 900 eV": 31.08}, "error_in_%": {"Sn and La_s at 400 eV": -39.0, "Sn_d and La at 400 eV": 0.0, "Sn_sv_GW and La_GW at 900 eV": -0.9}}, {"distance_Å": 1.8, "all_electrons_eV": 13.84, "VASP_eV": {"Sn and La_s at 400 eV": 10.24, "Sn_d and La at 400 eV": 13.55, "Sn_sv_GW and La_GW at 900 eV": 13.65}, "error_in_%": {"Sn and La_s at 400 eV": -26.0, "Sn_d and La at 400 eV": -2.1, "Sn_sv_GW and La_GW at 900 eV": -1.3}}, {"distance_Å": 2.0, "all_electrons_eV": 5.101, "VASP_eV": {"Sn and La_s at 400 eV": 4.376, "Sn_d and La at 400 eV": 4.99, "Sn_sv_GW and La_GW at 900 eV": 5.036}, "error_in_%": {"Sn and La_s at 400 eV": -14.2, "Sn_d and La at 400 eV": -2.2, "Sn_sv_GW and La_GW at 900 eV": -1.3}}, {"distance_Å": 2.2, "all_electrons_eV": 0.779, "VASP_eV": {"Sn and La_s at 400 eV": 0.75, "Sn_d and La at 400 eV": 0.79, "Sn_sv_GW and La_GW at 900 eV": 0.792}}, {"distance_Å": 2.4, "all_electrons_eV": -1.283, "VASP_eV": {"Sn and La_s at 400 eV": -1.217, "Sn_d and La at 400 eV": -1.225, "Sn_sv_GW and La_GW at 900 eV": -1.226}}]}, "notes_on_the_results": {"doubts": ["At 1.8, 2 Å a coupled-cluster amplitude is over 0.25, so one determinant describes the pair poorly, and MP2 and CCSD(T) are less sure there."]}, "run_times": ["a free atom's levels in PySCF, in r²SCAN and then Hartree–Fock, to choose its frozen core, 2 runs (1 atoms): 9 to 38 s each on 16 vCPUs (AMD EPYC).", "all-electron runs of a free atom in PySCF: a search of its configurations in r²SCAN, and then LDA, PBE0, ωB97M-V, Hartree–Fock, MP2 and CCSD(T), 2 runs (1 atoms): 31 to 1,109 s each on 16 vCPUs (AMD EPYC, Intel Xeon).", "all-electron runs of the pair at each distance in PySCF: a search of its configurations in r²SCAN, and then LDA, PBE0, ωB97M-V, Hartree–Fock, MP2 and CCSD(T) (2 atoms): 13,118 s on 32 vCPUs (Intel Xeon).", "a search of the pair's configurations, in all-electron Hartree–Fock in PySCF (2 atoms): 9,699 s on 32 vCPUs (AMD EPYC).", "all-electron runs of a free atom in PySCF, from each high-spin filling of its s and d orbitals: r²SCAN, LDA, PBE0, ωB97M-V, Hartree–Fock, MP2 and CCSD(T) (1 atoms): 570 s on 16 vCPUs (AMD EPYC).", "all-electron r²SCAN single points without spin in PySCF, of the pair and its atoms (2 atoms): 277 s on 16 vCPUs (Intel Xeon)."]}